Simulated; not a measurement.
{"formula": "Ti2TaAl3", "space_group": "Cmmm", "property": "relaxed structure and formation energy", "method": {"name": "r²SCAN", "program": "dft", "known_error": "On alloys and other crystals with few anions or none in our tests, it missed measured formation enthalpies by 0.05 eV per atom and volumes by 1.5% on average. Its competing phases and elements may have used any of our builds. Put on one zero, their energies agreed within 0.13 meV per atom in nine of ten, but about one magnetic run in fifty ended in another state."}, "notes": ["A learned potential took the relaxation's first steps, and DFT finished it. No distortion of lower symmetry was looked for, except any that an order of spins or orbitals brings, so the crystal may be unstable against one.", "The values with spin–orbit coupling rest on a further run, with no atom moved. All the others leave it out.", "The hull is built from a list of measured and predicted phases of these elements, in the same method. Most of those were relaxed by a learned potential and then loosely by DFT, which in a few left the potential's cell as it was.", "In our tests the cohesive energies of 22 transition metals missed by 0.4 eV per atom on average, and a compound carries its elements' errors in proportion.", "The states at the Fermi level are averaged over about 0.1 eV.", "A label such as Al1 counts that element's sites, in the structure's order.", "The formation energy is relative to ω-Ti (lower in r²SCAN than its usual form), bcc Ta and fcc Al.", "Our list of phases has no other structure of this formula, so none was compared."], "values": {"formation_energy_eV_per_atom": -0.397, "energy_above_hull_meV_per_atom": 19, "cohesive_energy_eV_per_atom": 5.08, "band_gap_eV": 0.0, "states_at_fermi_level_per_eV_per_atom": 0.59, "unenhanced_sommerfeld_coefficient_mJ_per_K2_per_mol_of_atoms": 1.39, "density_g_per_cm3": 6.13, "volume_Å3_per_atom": 16.16, "magnetic_order": "none", "formation_energy_with_spin_orbit_eV_per_atom": -0.395, "band_gap_with_spin_orbit_eV": 0.0, "states_at_fermi_level_with_spin_orbit_per_eV_per_atom": 0.59, "dimensions_of_bonding": 3, "is_polar": false, "nearest_neighbours_Å": {"Al–Al": 2.8, "Ti–Ta": 2.81}, "neighbours": {"Ti": "2 Ta at 2.81 Å, 2 Ti at 2.83 Å and 8 Al (2 at 2.84 and 6 at 2.85 Å) [cuboctahedron]", "Ta": "4 Ti at 2.81 Å and 8 Al (4 at 2.85 and 4 at 2.86 Å) [cuboctahedron]", "Al1": "4 Al at 2.82 Å, 4 Ti at 2.84 Å and 4 Ta at 2.85 Å [cuboctahedron]", "Al2": "4 Al (2 at 2.80 and 2 at 2.82 Å), 6 Ti at 2.85 Å and 2 Ta at 2.86 Å [cuboctahedron]"}, "shortest_distances_of_other_pairs_Å": {"Ta–Ta": 3.99}, "lowest_mixture_of_other_formulas": [{"formula": "TiAl", "space_group": "P4/mmm", "share_of_atoms": 0.5, "formation_energy_eV_per_atom": -0.444, "structure_is_from": "the Materials Project"}, {"formula": "Ta2Al", "space_group": "P4_2/mnm", "share_of_atoms": 0.25, "formation_energy_eV_per_atom": -0.302, "structure_is_from": "the Materials Project"}, {"formula": "TiAl2", "space_group": "I4_1/amd", "share_of_atoms": 0.25, "formation_energy_eV_per_atom": -0.471, "structure_is_from": "the Materials Project"}], "energy_above_that_mixture_meV_per_atom": 19}, "structure": {"cell": {"a": 3.987, "b": 11.914, "c": 4.082}, "sites": [["Ti", "4i", 0, 0.3341, 0], ["Ta", "2a", 0, 0, 0], ["Al", "2c", 0.5, 0, 0.5], ["Al", "4j", 0, 0.1676, 0.5]], "relaxed_in": "r²SCAN", "before_relaxation": {"source": "a calculated one from the Alexandria database", "space_group": "Cmmm", "cell": {"a": 4.003, "b": 11.963, "c": 4.089}, "sites": [["Ti", "4i", 0, 0.3342, 0], ["Ta", "2a", 0, 0, 0], ["Al", "2c", 0.5, 0, 0.5], ["Al", "4j", 0, 0.1677, 0.5]]}}, "notes_on_the_results": {"notes": ["The relaxed crystal is itself among the listed phases, one from Alexandria.", "No lower state came from starting with parallel or opposed spins."]}, "run_times": {"relaxation_and_ground_state": ["The learned potential PET-MAD, first guess at the structure, which DFT may not use (6 atoms): 16 s on 4 vCPUs (AMD EPYC).", "r²SCAN single point, 12 runs: from 6 s (6 atoms, 324 k-points, light settings) to 21 s (12 atoms, 210 k-points, spin-polarised, light settings) on 4 vCPUs (AMD EPYC), summing to 2.1 min.", "r²SCAN single point, 2 runs (12 atoms, spin-polarised, light settings): 12 s (270 k-points) and 13 s (200 k-points) on 16 vCPUs (AMD EPYC).", "r²SCAN relaxation (6 atoms, 400 k-points, 5 steps): 15 s on 4 vCPUs (AMD EPYC).", "r²SCAN single point with band energies (6 atoms, 480 k-points, bands at 358 k-points): 6 s on 16 vCPUs (AMD EPYC).", "r²SCAN single point with density of states (6 atoms, 300 k-points, 2,400-point k-mesh for the density of states): 12 s on 4 vCPUs (AMD EPYC).", "r²SCAN+SOC single point with density of states (6 atoms, 300 k-points, 2,400-point k-mesh for the density of states): 16 s on 16 vCPUs (AMD EPYC).", "Together these used 24 vCPU-minutes."]}}